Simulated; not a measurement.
{"formula": "Hf5Sb", "space_group": "C2/m", "property": "plasma frequency and Fermi velocity", "method": {"name": "r²SCAN", "program": "The DFT code and BoltzTraP2 26.3.1", "known_error": "In our tests on 28 metals, its plasma frequencies missed the measured ones by 13% in the median and were mostly too high, most of all in the magnets Fe and FeSn, at 1.7 and 2.6 times the measured."}, "notes": ["BoltzTraP2 interpolated the bands from 1171 irreducible k-points. The sums over the Fermi surface are at 300 K, without spin–orbit coupling. The plasma frequency is Drude's, unscreened. All electrons are taken to have one mean free path λ, which isn't calculated. Correlations that make electrons heavier are left out."], "values": {"plasma_frequency_eV": 2.78, "rms_fermi_velocity_1e5_m_per_s": 3.03, "resistivity_times_mean_free_path_1e-16_ohm_m2": 20.6, "lowest_plasma_frequency_eV": 2.5, "highest_plasma_frequency_eV": 3.15, "resistivity_times_mean_free_path_along_best_axis_1e-16_ohm_m2": 15.5, "resistivity_times_mean_free_path_along_worst_axis_1e-16_ohm_m2": 25.2}, "structure": {"cell": {"a": 10.386, "b": 4.075, "c": 6.546, "beta": 108.1}, "sites": [["Hf", "2a", 0, 0, 0], ["Hf", "4i", 0.3311, 0, 0.1603], ["Hf", "4i", 0.3311, 0, 0.668], ["Sb", "2c", 0, 0, 0.5]], "relaxed_in": "r²SCAN", "starting_structure": "a calculated one from the Alexandria database"}, "ground_state": {"method": "r²SCAN", "program": "dft", "energy_above_hull_meV_per_atom": 75, "magnetic_order": "none"}, "notes_on_the_results": {"notes": ["The plasma frequency is 3.15 eV at 18° from c, 2.64 along b and 2.50 at 18° from the normal to the bc plane, with a root mean square of 2.78. On their own k-mesh, these sums have 0.71 states per eV and atom at the Fermi level.", "The resistivity times λ is 15.5 × 10⁻¹⁶ Ω m² at 17° from c, 24.2 along b and 25.2 at 17° from the normal to the bc plane, with a harmonic mean of 20.6."]}, "run_times": {"this_property": ["r²SCAN single point with band energies, 5 runs (6 atoms, 400 k-points): from 11 s (bands at 164 k-points) to 25 s (bands at 1,171 k-points) on 16 vCPUs (AMD EPYC), summing to 80 s.", "BoltzTraP2, band interpolation and Boltzmann transport, 3 runs (6 atoms, 6 bands): from 3 s (164 irreducible k-points) to 7 s (1,171 irreducible k-points) on 4 vCPUs (Intel Xeon), summing to 13 s.", "Together these used 22 vCPU-minutes."]}}